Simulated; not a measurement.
{"formula": "Sr6BiO8", "space_group": "Fm-3m", "property": "magnetic ground state among collinear orders", "method": {"name": "r²SCAN", "program": "dft", "known_error": "On oxides and halides that come out as metals without a U in our tests, it told rightly whether a magnet has a net moment or is an antiferromagnet in 25 of 44, and gave moments to 32 of 38 that have no magnetic order. Its competing phases and elements may have used one too. Put on one zero, their energies agreed within 0.13 meV per atom in nine of ten, but about one magnetic run in fifty ended in another state."}, "notes": ["The moments are spins alone, and a site's is that within a sphere whose radius is about 0.4 of its atom's shortest bond.", "A label such as O2 counts that element's sites, in the structure's order.", "The values with spin–orbit coupling rest on a further run, with no atom moved and the spins started along c. All the others leave it out.", "No start had opposed spins.", "The polarisation is averaged over about 0.1 eV.", "Without a U, r²SCAN can turn an insulating oxide or halide with moments into a metal.", "r²SCAN can give a metal moments that are too large, or that the real one lacks, and can choose the wrong order."], "caution": "Some of these results are doubtful; see the notes after them.", "structure": {"cell": {"a": 10.247}, "sites": [["Sr", "24d", 0, 0.25, 0.25], ["Bi", "4a", 0, 0, 0], ["O", "8c", 0.25, 0.25, 0.25], ["O", "24e", 0.2218, 0, 0]], "relaxed_in": "r²SCAN", "starting_structure": "a calculated one from the Alexandria database"}, "values": {"magnetic_order": "ferromagnetic", "kind_of_order_is_decided_in_this_method": false, "net_moment_μB_per_formula_unit": 0.62, "magnetisation_T": 0.027, "site_moments_μB": {"Bi": 0.08, "O2": 0.08}, "spin_polarisation_at_fermi_level_percent": 49, "with_spin_orbit": {"net_spin_moment_μB_per_formula_unit": 0.53}, "without_it_on_the_same_k_points": {"net_spin_moment_μB_per_formula_unit": 0.53}, "list_of_orders": [{"order": "parallel spins", "energy_meV_per_magnetic_atom": 0}, {"order": "no moments", "energy_meV_per_magnetic_atom": 1.4}]}, "ground_state": {"method": "r²SCAN", "program": "dft", "energy_above_hull_meV_per_atom": 34}, "notes_on_the_results": {"notes": ["By their coarse meshes of k-points, the list's energies can be several meV off.", "The magnetic order is undecided, since the lowest states are too close to rank with confidence. One of them has no moments, and the values are for another.", "This is the lowest state found from two collinear starts. The list's distances and energies, per magnetic atom, are from rougher runs with fewer k-points, on the structure relaxed from parallel spins. With the full k-points, and relaxed only where that promised a gain, the best other state lies 0.4 meV per magnetic atom higher. The atoms that count as magnetic here are all of the Bi and 3/4 of the O.", "The ground state's Fermi level lies about 1.0 eV above a gap of about 1.0 eV, with 1 electron between them for every 15 atoms, and about 0.5 eV below a gap of about 2.3 eV, with 1 hole between them for every 15 atoms. It isn't a half-metal: the majority spin has a gap of 2.72 eV, but the Fermi level lies 0.07 eV below it.", "By the formula's charges, its Bi has a partly filled s shell, so in the real crystal those ions may split into two valences, and have no moments. In our tests the lowest forms of BaBiO₃, SrBiO₃ and BiO₂ had two Bi sites and no moments."]}}